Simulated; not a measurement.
{"formula": "Ba4Ga2O7", "space_group": "P2_1/c", "property": "point defect", "of": {"defect": "interstitial Ga"}, "method": {"name": "r²SCAN supercell at one k-point, searched from several starting structures in PBEsol, relaxed in VASP, given its energies by single points in our DFT code, corrected for its size, and set against HSE06's band edges", "program": "VASP 6.6.1 for the supercells' structures, with our DFT code for their energies, our DFT code for the band edges and the permittivity, and pydefect 0.10.1 for the correction", "known_error": "This sort of defect wasn't checked systematically, but donors' levels deeper than 0.1 eV were 0.4 eV from measured ones on average, and anion vacancies' 0.6 eV; formation energies were 0.5 eV off for Schottky and Frenkel pairs, nearly all in halides, and a like calculation of neutral oxygen vacancies was 0.8 eV off. All those tests but the oxygen vacancies' had VASP's energies for the supercells, and not our DFT code's. The cells weren't relaxed again in our DFT code, which would usually change the energies only slightly. A capture's relaxation and emission peak are more sensitive to that."}, "notes": ["The remaining notes are on the crystal's structure and ground state.", "The gap in r²SCAN is typically 20 to 30% too narrow, by our tests."], "caution": "Some of these results are doubtful; see the notes after them.", "structure": {"cell": {"a": 17.72, "b": 10.683, "c": 7.293, "beta": 98.77}, "sites": [["Ba", "4e", 0.0773, 0.0841, 0.6754], ["Ba", "4e", 0.0964, 0.7144, 0.5066], ["Ba", "4e", 0.2452, 0.2142, 0.9566], ["Ba", "4e", 0.2503, 0.5452, 0.7945], ["Ba", "4e", 0.4043, 0.7365, 0.5486], ["Ba", "4e", 0.4194, 0.1044, 0.6696], ["Ga", "4e", 0.0661, 0.0737, 0.2036], ["Ga", "4e", 0.2652, 0.5599, 0.299], ["Ga", "4e", 0.4106, 0.071, 0.187], ["O", "2a", 0, 0, 0], ["O", "4e", 0.0064, 0.6559, 0.1816], ["O", "4e", 0.1001, 0.5682, 0.8381], ["O", "4e", 0.1418, 0.1848, 0.1793], ["O", "4e", 0.1827, 0.5344, 0.4186], ["O", "4e", 0.2609, 0.0613, 0.6176], ["O", "4e", 0.2842, 0.7196, 0.2319], ["O", "4e", 0.3445, 0.1773, 0.2837], ["O", "4e", 0.3524, 0.0023, 0.9682], ["O", "4e", 0.4254, 0.5638, 0.8481], ["O", "4e", 0.4946, 0.1603, 0.1497]], "relaxed_in": "r²SCAN", "starting_structure": "a measured one from the Crystallography Open Database"}, "values": {"host_band_gap_eV": 5.04, "stable_charges": null, "transition_levels": [{"charges": "+3/+1", "above_valence_band_eV": 2.71, "below_conduction_band_eV": 2.33}, {"charges": "+1/-1", "above_valence_band_eV": null, "below_conduction_band_eV": null}, {"charges": "-1/-2", "above_valence_band_eV": null, "below_conduction_band_eV": null}, {"charges": "-2/-3", "above_valence_band_eV": 4.83, "below_conduction_band_eV": 0.21}], "formation_energy_with_fermi_level_at_valence_band_top_eV": {"+3": -6.28, "+2": -3.18, "+1": -0.86, "0": null, "-1": 7.0, "-2": 11.02, "-3": 15.86}, "formation_energy_with_fermi_level_in_mid_gap_eV": 1.28, "growth_for_these_energies": {"favours_the_defect": "most", "chemical_potentials_from_elements_at_0_K_eV": {"Ga": -0.15}, "in_equilibrium_with": ["solid Ba₃Ga₄O₉ from the Materials Project", "solid BaGa₄ from the Materials Project"]}, "opposite_growth": {"chemical_potentials_from_elements_at_0_K_eV": {"Ga": -4.59}, "in_equilibrium_with": ["O₂ gas at 1000 K and 1 bar", "solid BaO from the Materials Project"], "adds_to_formation_energy_eV": 4.45}, "unpaired_electrons": {"+3": 0, "+1": 0, "-1": 0, "-2": 1, "-3": 0}, "capture_of_a_carrier": {"charge_before": 2, "captures": "electron", "zero_phonon_line_eV": 2.73, "relaxation_energy_eV": 1.13, "mean_phonon_energy_meV": 54, "huang_rhys_factor": null, "classical_barrier_to_nonradiative_capture_eV": 0.57, "emission_peak_if_radiative_eV": 1.6, "emission_width_at_300_K_eV": 0.66}}, "ground_state": {"method": "r²SCAN", "program": "our DFT code", "energy_above_hull_meV_per_atom": 0, "magnetic_order": "none"}, "notes_on_the_results": {"notes": ["Charges from +3 to −3 were calculated, in a supercell of 156 atoms whose images lie 12.9 Å apart. There, at one mean-value k-point, away from Γ, VASP relaxed 16 defect structures with PBEsol, and then, with r²SCAN, the best at each charge that the defect held. A relaxation stops, often at its first step in the second functional, once it is predicted to gain under 4 meV more in the first or 8 meV in the second, and that gain is counted. One that runs out of steps may have up to 50 meV left. The size correction (after Kumagai and Oba) uses a static permittivity taken as 22 to 23 by axis. In our DFT code's perturbation theory with r²SCAN a polar vibration is too near zero in frequency to fix the permittivity, and that vibration is taken as real and very soft.", "Aligned by the mean electrostatic potential, HSE06's valence-band top lies 0.75 eV below r²SCAN's, and its conduction-band bottom 0.23 eV above r²SCAN's, whose gap is 4.07 eV with the supercell's settings. Unless it is said below, a deep level stays put while those edges move, so its depth changes by that edge's shift.", "The formation energies and levels are from single points in our DFT code with r²SCAN, at the same k-point, on the structures that VASP relaxed: the perfect cell's and the defect's at charges of +3, +2, +1, 0, −1, −2 and −3. The elements' energies are our DFT code's too, as the chemical potentials are. The structures, the spins, the orbitals that decide which states count and the relaxation that follows a capture are VASP's. So are r²SCAN's own gap and band edges above, and the energy by which the perfect crystal traps a carrier, which therefore compares only roughly with the energies here.", "The level (+3/+1) takes more than one electron at once (negative U), and there the charge +2 lies 0.40 eV higher. A charge between +1 and −1 may be stable too.", "At a charge of +3, it has 4 O at 1.84 to 1.92 Å, and one Ba atom has moved 1.0 Å away from it. At a charge of +1, it has 3 O at 2.01 to 2.07 Å, and one Ba atom has moved 0.7 Å away from it. At a charge of −1, it has 1 O at 1.82 Å, and one O atom has moved 1.7 Å off its site. At a charge of −2, with one unpaired electron and 43% of the atoms' spin on one Ga, it has 1 O at 1.88 Å, and one O atom has moved 1.8 Å away from it. At a charge of −3, it has 1 O at 2.02 Å and 1 Ga at 2.30 Å, and one O atom has moved 1.6 Å away from it.", "From its element at 0 K, whatever else that would form, it costs 0.15 eV less.", "At a charge of +2 the defect can capture an electron from the conduction-band bottom, which frees 2.73 eV. The atoms then move, by 6.3 amu^½ Å in mass-weighted distance, and give 1.13 eV to phonons, so the emission peaks at 1.60 eV. Of that relaxation, 0.32 eV is the correction for the cell's size, mostly for the ions' polarisation beyond it. The motion and its forces are only those within the cell. By the forces that set off that motion, the phonons' mean energy is 54 meV, and so the Huang–Rhys factor is 21. That makes the band 0.58 eV wide at half its height in the cold, and 0.66 eV at 300 K. The two states' parabolas cross 0.57 eV up, which is the classical barrier to capture without light. Any error in HSE06's gap passes into these energies. This capture is at the level (+2/+1), 2.31 eV above the valence-band top and 2.73 eV below the conduction-band bottom. That isn't among the levels above, since the state at a charge of +2 misses being stable by 0.40 eV where it comes nearest. In that state, with one unpaired electron and 44% of the atoms' spin on one Ga, it has 3 O at 1.87 to 1.92 Å. Stiff modes rule the phonons' mean energy, and far softer ones the atoms' motion, so that Huang–Rhys factor can't be trusted. The electron is taken from its band's edge, though by this method it first traps itself in this crystal, by 0.53 eV, which would lower the zero-phonon line by as much. In our tests in GaN, this method's emission peaks were 0.15 to 0.9 eV too low.", "That near the conduction-band bottom, and at so high a charge, (−2/−3) may not lie in the gap at all, given the error of the correction for the cell's size.", "O₂ is taken as no richer than at 1000 K and 1 bar, and all else is at 0 K. With the Fermi level near enough to the valence-band top its energy is below zero, so it would form until it had pushed the Fermi level back.", "The level (−2/−3) lies inside r²SCAN's own conduction band, and would leave the gap if it moved with that edge to HSE06's. By this method, the last electron at a charge of −3 is bound hardly more deeply, if at all, than one that traps itself in the perfect crystal, which gains 0.53 eV with its self-interaction avoided. So it may belong or pass to the host, and that charge may not be stable. Each charge's spin was chosen at a k-point that splits degenerate levels, and in PBEsol unless another came close there, so a higher one may be the true one. Only its likeliest places were calculated, so a lower one may have been missed. Only the nearest neighbours are listed, so longer bonds may be left out. HSE06 often makes so wide a gap too narrow, by a few tenths of an eV or, in the widest, by over 2 eV, so levels may lie further from one edge or both than is given, and one just inside the true gap may be missed. The edges' error also passes into the formation energies of charged states, and of those with a shallow or localised carrier.", "At some charges this defect may be lower with a carrier that traps itself beside it, since such a trap wasn't sought at every charge. So the values that this is likeliest to change aren't given, and the others are for the structures that were found."]}, "run_times": {"this_property": ["Our DFT code, r²SCAN single point, 8 runs: from 63 s (78 atoms, 12 k-points) to 21 min (157 atoms, 1 k-point, spin-polarised) on 4 vCPUs (Intel Xeon), summing to 47 min.", "Our DFT code, r²SCAN single point (157 atoms, 1 k-point, spin-polarised, charged cell): 4.9 min on 16 vCPUs (Intel Xeon).", "Our DFT code, HSE06 single point with band energies (78 atoms, 4 k-points, bands at 1 k-point): 11 min on 32 vCPUs (AMD EPYC).", "Our DFT code, r²SCAN single point with band energies (78 atoms, 16 k-points, bands at 4 k-points): 1.9 min on 16 vCPUs (Intel Xeon).", "Our DFT code, r²SCAN DFPT Γ-point phonons, permittivity and Born charges with their ground state (78 atoms, 12 k-points, further k-points of its own for the field's response): 18 min on 16 vCPUs (AMD EPYC).", "pydefect, finite-size charge corrections, 23 runs: 2 to 3 s each on 4 vCPUs, summing to 60 s.", "Its runs, timed or not, include those on the perfect crystal, and any on an element, but not those behind its hull of competing phases."]}}